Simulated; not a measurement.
{"formula": "CaAu4Al8Si", "space_group": "I4/mmm", "property": "electric field gradients and quadrupole couplings", "method": {"name": "r²SCAN", "program": "dft", "known_error": "These runs use's own PAW data, which differ from the ground state's."}, "notes": ["The gradients are for atoms at rest. Vzz is the tensor's principal value of largest size. A coupling is the size of eQVzz/h, for the isotope's tabulated quadrupole moment Q (Stone, IAEA, INDC(NDS)-0833, 2021). A site's number counts its element's sites in the structure's order.", "Spin–orbit coupling is left out, which can move the gradients at and beside Au. In our tests it moved some heavy elements' by next to nothing, and Bi's in Bi₂Se₃ by over half."], "caution": "Some of these results are doubtful; see the notes after them.", "values": {"sites": {"Ca": {"Vzz_1e21_V_per_m2": 2.06, "asymmetry": 0.0, "isotope": "43Ca", "quadrupole_coupling_size_MHz": 2.03, "highest_NQR_line_MHz": 0.435}, "Au1": {"Vzz_1e21_V_per_m2": -4.19, "asymmetry": 0.0, "Vzz_axis": "along c", "isotope": "197Au", "quadrupole_coupling_size_MHz": 55.4, "highest_NQR_line_MHz": 27.7}, "Au2": {"Vzz_1e21_V_per_m2": -2.96, "asymmetry": 0.0, "Vzz_axis": "along c", "isotope": "197Au", "quadrupole_coupling_size_MHz": 39.2, "highest_NQR_line_MHz": 19.6}, "Au3": {"Vzz_1e21_V_per_m2": -12.0, "asymmetry": 0.0, "Vzz_axis": "along c (towards a neighbouring Si)", "isotope": "197Au", "quadrupole_coupling_size_MHz": 159, "highest_NQR_line_MHz": 79.7}, "Au4": {"Vzz_1e21_V_per_m2": 6.18, "asymmetry": 0.91, "Vzz_axis": "along c", "isotope": "197Au", "quadrupole_coupling_size_MHz": 81.7, "highest_NQR_line_MHz": 46.2}, "Al1": {"Vzz_1e21_V_per_m2": 1.11, "asymmetry": 0.21, "isotope": "27Al", "quadrupole_coupling_size_MHz": 3.94, "highest_NQR_line_MHz": 1.17}, "Al2": {"Vzz_1e21_V_per_m2": null}, "Si": {"Vzz_1e21_V_per_m2": -1.12, "asymmetry": 0.0}}}, "structure": {"cell": {"a": 5.99, "c": 28.853}, "sites": [["Ca", "4d", 0, 0.5, 0.25], ["Au", "2a", 0, 0, 0], ["Au", "2b", 0, 0, 0.5], ["Au", "4e", 0, 0, 0.2076], ["Au", "8g", 0, 0.5, 0.1043], ["Al", "16m", 0.2497, 0.2497, 0.1561], ["Al", "16m", 0.2494, 0.2494, 0.4478], ["Si", "4e", 0, 0, 0.2929]], "relaxed_in": "r²SCAN", "starting_structure": "a guess, made by putting other elements into another crystal's structure, and relaxing or resizing it with learned potentials"}, "ground_state": {"method": "r²SCAN", "program": "dft", "energy_above_hull_meV_per_atom": 0, "magnetic_order": "none"}, "notes_on_the_results": {"notes": ["In 10²¹ V/m², Vzz comes out as +0.22 (asymmetry 0.77) at Al2. That isn't given as a value, since it changes much with the k-points.", "At Au1, a coarser mesh of k-points changes the gradient by 14%.", "At Au3, a coarser mesh of k-points changes the gradient by 6%.", "At Au4, a coarser mesh of k-points changes the gradient by 18%.", "By Löwdin's projections in the DFT code, Au1's d orbitals hold 9.49 electrons, and dxy + dx²−y² − (dxz + dyz)/2 − dz² is 0.00, with z along the axis of Vzz; Au3's d orbitals hold 9.55 electrons, and dxy + dx²−y² − (dxz + dyz)/2 − dz² is +0.02, with z along the axis of Vzz; Au4's d orbitals hold 9.49 electrons, and dxy + dx²−y² − (dxz + dyz)/2 − dz² is −0.01, with z along the axis of Vzz. These counts move charge from anions to cations, so they compare only between sites with like neighbours, and to about 0.03 electron. A positive imbalance makes Vzz more positive, but uneven p orbitals, which aren't counted, often outweigh it.", "The gradient at Au1, Au2, Au3 and Au4 is less sure than the known error says. Those of linear gold(I) were 11 to 38% too small, and those of square-planar gold(III) up to 1.9 mm/s off, most of all where the measured one is near zero.", "At Ca, Al1 and Si, a coarser mesh of k-points may change the gradient by up to a quarter, or by 0.04 × 10²¹ V/m² where it is small.", "Where the asymmetry is near 1, Vzz's sign and axis say little."]}, "run_times": {"this_property": ["r²SCAN single point with electric field gradients (28 atoms, 243 k-points): 62 s on 4 vCPUs (Intel Xeon).", "r²SCAN single point with electric field gradients on a coarser k-mesh as a check (28 atoms, 100 k-points): 69 s on 4 vCPUs (Intel Xeon).", "r²SCAN single point (28 atoms, 243 k-points): 14 s on 16 vCPUs (AMD EPYC).", "Together these used 12 vCPU-minutes."]}}